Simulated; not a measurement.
{"formula": "SrMg2VF8", "space_group": "Cmmm", "property": "magnetic ground state among collinear orders", "method": {"name": "r²SCAN+U (U = 1 eV on V)", "program": "dft", "known_error": "On oxides and halides with a U in our tests, it told rightly whether a magnet has a net moment or is an antiferromagnet in 158 of 184, missed measured ordered moments by 0.3 μB on average, and gave an order to 10 of 11 that really have none. Its competing phases and elements may have used any of our builds. Put on one zero, their energies agreed within 0.13 meV per atom in nine of ten, but about one magnetic run in fifty ended in another state."}, "notes": ["The moments are spins alone, and a site's is that within a sphere whose radius is about 0.4 of its atom's shortest bond.", "In our tests on five chlorides and bromides, the gap in r²SCAN with a U was up to 1.5 eV too narrow. We have tested no fluoride, whose gap may be several eV too narrow."], "caution": "Some of these results are doubtful; see the notes after them.", "values": {"magnetic_order": "ferromagnetic", "kind_of_order_is_decided_in_this_method": false, "net_moment_μB_per_formula_unit": 3.0, "magnetisation_T": 0.22, "site_moments_μB": {"V": 2.27}, "list_of_orders": [{"order": "spins opposed in half of the V–V pairs at 4.94 Å and all at 6.49 Å", "energy_meV_per_magnetic_atom": -0.2}, {"order": "spins opposed in none of the V–V pairs at 4.94 Å and all at 6.49 Å", "energy_meV_per_magnetic_atom": -0.2}, {"order": "spins opposed in all of the V–V pairs at 4.94 Å and all at 6.49 Å", "energy_meV_per_magnetic_atom": -0.2}, {"order": "parallel spins", "energy_meV_per_magnetic_atom": 0}]}, "structure": {"cell": {"a": 6.919, "b": 7.05, "c": 6.487}, "sites": [["Sr", "2a", 0, 0, 0], ["Mg", "4l", 0, 0.5, 0.2615], ["V", "2d", 0, 0, 0.5], ["F", "4i", 0, 0.3318, 0], ["F", "4j", 0, 0.3058, 0.5], ["F", "8o", 0.2186, 0, 0.28]], "relaxed_in": "r²SCAN+U (U = 1 eV on V)", "starting_structure": "a calculated one from the Alexandria database"}, "ground_state": {"method": "r²SCAN+U", "program": "dft", "energy_above_hull_meV_per_atom": 86}, "notes_on_the_results": {"notes": ["By their coarse meshes of k-points, the list's energies can be several meV off.", "The lowest orders that were compared lie within 1 meV per magnetic atom of each other, so in this method the crystal would order only below about 10 K, if at all, unless other pairs of spins couple more strongly.", "The magnetic order is undecided, since the lowest states are too close to rank with confidence. One of them has opposed spins and no net moment, and the values are for another.", "No state is clearly lower than this one, of those found from seven collinear starts. The list's distances and energies, per V, are from rougher runs with fewer k-points, on the structure relaxed from parallel spins. With the full k-points, and relaxed only where that promised a gain, the best other state lies 0.2 meV per V lower. That is so slight that parallel spins are shown by convention. The gap depends on the order: in r²SCAN+U and on the same k-points, another state, with opposed spins and no net moment, has a gap that is 0.09 eV wider. The list leaves out further states, from 0.0 up."]}}